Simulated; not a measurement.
{"material": "amorphous SiO₂/largely crystalline HfO₂ with an oxide layer of 75% Li and 25% Sc", "family": "dipole layers between amorphous silica and largely crystalline hafnia", "design": {"dopant": "Li", "codopant": "Sc", "share": 25}, "added_cations_1e14_per_cm2": {"Li": 5.44, "Sc": 1.81}, "method": "Learned potentials made this structure. NEP89 quenched the two films, and PET-MAD relaxed them, and then, with every mass set to 25 u, melted the middle of the stack at 5000 K, held it at 3200 K for 4.5 ps, cooled it to 1400 K in 9 ps and then to 100 K, and relaxed it. r²SCAN at 500 eV (PAW, Γ point, dipole correction) then relaxed it for up to 12 steps, towards 0.12 eV/Å. Atoms tagged 0 stayed where the potentials put them, and those tagged 2 moved as one body. The undoped stacks' and crystalline oxides' values were calculated beforehand in the DFT code, with the same PAW files. A threshold shift is the vacuum step of a blank, which is the same stack with a layer of HfO₂, less this stack's.", "check_against_measurements": "This method missed its check: for six elements, differences between mean shifts were 0.32 V off, where 0.25 was allowed and predicting no change gives 0.44. That supports a large change's direction, and not its size. The other quantities are unchecked. No measured shift was compared for Li. Measured with Sc alone, in other stacks: −0.05 V for a whole film of its oxide, with fixed charge taken out (Adachi et al., ECS Transactions 11(4), 157, 2007).", "limits": "There is no silicon channel, gate metal or fixed charge, and the layer was put at the interface by hand. The potentials have no explicit long-range electrostatics. PET-MAD's energies favour large dipoles more than r²SCAN's do, so it probably exaggerates differences between layers. The slab's free faces can set its gap. The melt's height is fixed by an assumed volume for each oxide, which the added thickness mostly repeats.", "note": "This is one small glass. Its step scatters from glass to glass by 0.6 to 1.2 V, depending on the layer, so only the mean of many is a prediction. A state's shares are as the DFT code divides it among the atoms, and another division would give other shares.", "zero_of_the_shifts": "The blank only adds HfO₂ to HfO₂, which should shift nothing, yet its vacuum step lies 0.26 ± 0.05 V from that of the stack with no layer, for an unknown cause. So the zero of these shifts is unsure by about that much, and those from the blank were mostly more negative than the measured ones.", "threshold_shift_of_all_cells_V": {"mean": -0.676, "standard_error": 0.066, "cells": 127, "mean_from_the_stack_with_no_layer": -0.414}, "r2SCAN": {"vacuum_step_hafnia_less_silica_eV": -0.709, "slab_gap_eV": 3.597, "highest_filled_state_shares": {"O": 0.95, "Si": 0.05, "Hf": 0.0, "Sc": 0.0, "Li": 0.01}, "lowest_empty_state_shares": {"O": 0.44, "Si": 0.0, "Hf": 0.56, "Sc": 0.0, "Li": 0.0}, "threshold_shift_V": 0.255, "largest_force_left_eV_per_angstrom": 0.141, "dopants": {"Li": {"effective_coordination_number": 3.37, "oxygen_bond_angstrom": 2.015, "share_of_its_oxygens_on_Si": 0.7, "share_of_its_oxygens_on_Hf": 0.55}, "Sc": {"effective_coordination_number": 4.91, "oxygen_bond_angstrom": 2.049, "share_of_its_oxygens_on_Si": 0.55, "share_of_its_oxygens_on_Hf": 0.64}}, "Si_O_Si_bridges": 40, "oxygens_on_one_Si": 16, "O_O_bonds": 0}, "structure_from_the_learned_potentials": {"cell_angstrom": [10.5, 10.5, 28.0], "elements": "O O Si Si Si O O O Si O O Si O O Si O Si O Si Si O O O O O Si O Si O O O O Si O Si Si O O Si O O O O Si O O O O O O Si O O Si O O O O O O Si O Si O Si Si O O O Si Si O O O O O O O Hf O O Hf O Hf O Hf Hf O Hf O Hf Hf O O Hf O O O Hf O O O O O O Hf O O Hf O O Hf O O Hf O Hf O Hf O Hf Hf Hf O Hf O Hf O O O Hf O O O O O O O O O Hf O O Hf O O Sc O Li O Li Sc Li O Li O Li Li", "tags": "11100011100110011011101000011110000000100010011110101111001111101011100022111121112122111221121122212221122111211111211112212211121212112211111211111111111111", "positions_angstrom": [[4.204, 9.134, 10.563], [9.569, 0.872, 10.552], [1.177, 6.478, 11.132], [5.177, 0.056, 6.992], [10.236, 8.836, 7.377], [8.065, 0.122, 8.691], [5.619, 2.626, 12.704], [10.3, 10.359, 12.876], [5.886, 1.006, 12.647], [1.141, 4.42, 7.771], [4.697, 5.555, 5.811], [1.169, 3.688, 12.74], [7.253, 0.69, 13.393], [2.021, 5.082, 5.406], [1.091, 3.98, 6.205], [2.55, 7.252, 11.581], [4.788, 9.782, 14.848], [6.965, 6.523, 6.954], [9.066, 10.042, 9.777], [4.833, 5.103, 9.603], [1.123, 6.349, 9.528], [5.476, 10.496, 8.555], [8.346, 6.746, 9.436], [4.266, 1.364, 6.592], [8.49, 2.088, 6.962], [3.159, 6.142, 5.937], [2.283, 10.496, 5.621], [4.828, 0.056, 10.047], [1.101, 5.011, 11.805], [1.354, 2.784, 9.948], [4.797, 6.676, 10.056], [9.384, 10.019, 6.582], [2.674, 8.983, 6.135], [4.204, 9.258, 6.712], [2.622, 1.268, 6.605], [8.585, 3.684, 6.618], [8.774, 4.814, 7.798], [2.877, 6.382, 7.524], [2.191, 1.481, 9.752], [6.706, 0.15, 6.385], [2.934, 7.616, 5.253], [1.292, 8.655, 6.966], [1.6, 0.426, 10.96], [8.154, 0.487, 7.113], [1.854, 2.555, 6.026], [8.428, 8.995, 10.824], [3.252, 4.732, 9.456], [6.065, 8.792, 14.724], [5.632, 4.319, 10.766], [9.471, 7.399, 7.185], [6.511, 3.976, 12.107], [7.084, 4.106, 6.027], [7.732, 6.798, 12.046], [0.23, 0.866, 11.699], [5.968, 0.459, 11.138], [4.926, 7.462, 12.649], [10.009, 3.853, 5.772], [5.543, 4.683, 8.175], [0.199, 9.227, 15.321], [10.277, 7.272, 11.491], [8.68, 7.381, 10.907], [6.053, 4.978, 13.367], [1.11, 10.386, 15.961], [2.164, 1.002, 8.164], [4.179, 7.638, 11.232], [2.068, 5.464, 8.587], [0.189, 2.419, 12.251], [3.785, 1.297, 10.113], [8.03, 3.647, 11.963], [8.352, 6.4, 7.817], [6.032, 5.204, 6.701], [10.206, 9.215, 8.958], [9.303, 3.371, 21.103], [1.797, 10.232, 20.484], [2.052, 1.729, 18.888], [3.49, 5.458, 14.955], [8.595, 8.311, 14.18], [1.768, 1.015, 15.006], [3.24, 8.632, 20.932], [7.785, 6.204, 15.448], [4.61, 3.81, 17.904], [8.902, 7.98, 16.252], [9.882, 8.716, 22.747], [5.74, 3.735, 19.698], [1.828, 1.637, 22.409], [3.009, 1.596, 20.746], [8.788, 10.427, 14.314], [4.924, 5.75, 19.881], [8.524, 5.028, 17.321], [4.057, 3.414, 20.898], [8.614, 1.453, 20.898], [0.572, 0.027, 18.861], [10.414, 8.706, 18.32], [6.738, 4.788, 21.643], [5.899, 0.071, 19.734], [4.593, 2.839, 15.46], [9.694, 7.066, 20.861], [7.14, 7.779, 22.674], [5.865, 6.652, 21.722], [2.106, 10.021, 17.215], [9.808, 10.207, 20.607], [1.433, 3.588, 20.609], [1.909, 8.684, 22.562], [6.746, 2.199, 20.478], [5.364, 9.138, 18.175], [0.554, 6.958, 22.322], [1.651, 6.847, 20.624], [2.156, 3.332, 16.837], [5.992, 7.279, 18.72], [2.214, 5.12, 18.765], [1.82, 5.063, 22.632], [3.834, 2.0, 17.126], [3.505, 8.776, 15.062], [9.844, 1.769, 19.099], [8.604, 1.489, 17.226], [4.659, 1.48, 18.942], [8.648, 5.275, 20.863], [7.699, 7.278, 17.71], [0.88, 3.49, 18.599], [4.758, 6.74, 17.208], [0.869, 6.916, 18.505], [2.951, 5.208, 20.923], [0.44, 3.42, 22.303], [2.203, 6.986, 16.963], [8.31, 8.575, 21.269], [9.824, 1.455, 22.59], [3.615, 8.593, 17.169], [10.023, 5.165, 19.063], [7.544, 3.17, 16.869], [7.307, 10.369, 21.266], [3.384, 5.267, 16.932], [9.844, 5.246, 22.643], [0.139, 0.842, 16.954], [5.324, 8.423, 20.485], [7.369, 7.022, 20.282], [2.824, 8.276, 19.029], [3.87, 6.799, 21.984], [4.236, 0.056, 21.17], [4.603, 0.215, 16.201], [7.557, 0.544, 18.649], [6.835, 7.074, 13.804], [10.076, 6.456, 16.876], [0.389, 4.034, 14.113], [0.616, 10.305, 22.196], [10.008, 3.527, 17.064], [8.323, 10.09, 16.264], [4.23, 3.981, 13.929], [2.652, 3.126, 13.005], [10.394, 8.433, 13.255], [9.253, 1.785, 15.01], [3.532, 7.173, 14.056], [0.557, 2.693, 15.514], [6.442, 3.074, 15.469], [7.422, 4.765, 19.01], [9.108, 3.12, 13.37], [4.656, 0.295, 13.515], [10.048, 3.106, 10.279], [2.888, 1.235, 13.499]]}, "structure_after_r2SCAN": {"cell_angstrom": [10.5, 10.5, 28.0], "elements": "O O Si Si Si O O O Si O O Si O O Si O Si O Si Si O O O O O Si O Si O O O O Si O Si Si O O Si O O O O Si O O O O O O Si O O Si O O O O O O Si O Si O Si Si O O O Si Si O O O O O O O Hf O O Hf O Hf O Hf Hf O Hf O Hf Hf O O Hf O O O Hf O O O O O O Hf O O Hf O O Hf O O Hf O Hf O Hf O Hf Hf Hf O Hf O Hf O O O Hf O O O O O O O O O Hf O O Hf O O Sc O Li O Li Sc Li O Li O Li Li", "tags": "11100011100110011011101000011110000000100010011110101111001111101011100022111121112122111221121122212221122111211111211112212211121212112211111211111111111111", "positions_angstrom": [[4.188, 9.176, 10.556], [9.591, 0.884, 10.508], [1.19, 6.533, 11.06], [5.177, 0.056, 6.992], [10.236, 8.836, 7.377], [8.065, 0.122, 8.691], [5.695, 2.65, 12.527], [10.295, 10.327, 12.788], [5.95, 1.045, 12.516], [1.141, 4.42, 7.771], [4.697, 5.555, 5.811], [1.202, 3.717, 12.559], [7.3, 0.692, 13.262], [2.021, 5.082, 5.406], [1.091, 3.98, 6.205], [2.571, 7.268, 11.55], [4.804, 9.864, 14.656], [6.965, 6.523, 6.954], [9.066, 10.045, 9.768], [4.817, 5.145, 9.567], [1.144, 6.44, 9.455], [5.476, 10.496, 8.555], [8.344, 6.749, 9.44], [4.266, 1.364, 6.592], [8.49, 2.088, 6.962], [3.159, 6.142, 5.937], [2.283, 10.496, 5.621], [4.825, 0.08, 10.027], [1.104, 5.027, 11.619], [1.304, 2.768, 9.95], [4.77, 6.728, 9.964], [9.384, 10.019, 6.582], [2.674, 8.983, 6.135], [4.204, 9.258, 6.712], [2.622, 1.268, 6.605], [8.585, 3.684, 6.618], [8.774, 4.814, 7.798], [2.877, 6.382, 7.524], [2.195, 1.5, 9.744], [6.706, 0.15, 6.385], [2.934, 7.616, 5.253], [1.292, 8.655, 6.966], [1.643, 0.436, 10.962], [8.154, 0.487, 7.113], [1.854, 2.555, 6.026], [8.415, 9.007, 10.811], [3.241, 4.734, 9.466], [6.069, 8.852, 14.596], [5.644, 4.393, 10.715], [9.471, 7.399, 7.185], [6.589, 3.995, 11.98], [7.084, 4.106, 6.027], [7.807, 6.833, 12.092], [0.248, 0.868, 11.655], [6.038, 0.473, 11.023], [4.969, 7.443, 12.569], [10.009, 3.853, 5.772], [5.543, 4.683, 8.175], [0.29, 9.401, 15.19], [10.3, 7.313, 11.457], [8.7, 7.401, 10.902], [6.143, 4.961, 13.252], [1.233, 10.562, 15.771], [2.164, 1.002, 8.164], [4.194, 7.664, 11.18], [2.068, 5.464, 8.587], [0.2, 2.408, 12.23], [3.793, 1.333, 10.104], [8.107, 3.662, 11.752], [8.352, 6.4, 7.817], [6.032, 5.204, 6.701], [10.206, 9.215, 8.958], [9.396, 3.536, 20.878], [1.89, 10.396, 20.26], [2.148, 1.884, 18.675], [3.588, 5.539, 14.729], [8.638, 8.293, 14.347], [1.873, 1.15, 14.775], [3.332, 8.796, 20.708], [7.55, 5.816, 15.349], [4.698, 4.009, 17.692], [9.166, 8.335, 16.384], [9.974, 8.88, 22.523], [5.84, 3.895, 19.481], [1.92, 1.801, 22.185], [3.101, 1.76, 20.522], [8.821, 10.507, 14.222], [5.023, 5.923, 19.667], [8.544, 5.176, 17.054], [4.15, 3.578, 20.674], [8.707, 1.617, 20.674], [0.675, 0.228, 18.651], [10.468, 8.868, 18.052], [6.831, 4.952, 21.419], [6.001, 0.253, 19.525], [4.755, 3.008, 15.286], [9.786, 7.23, 20.637], [7.233, 7.943, 22.45], [5.958, 6.816, 21.498], [2.179, 10.169, 17.044], [9.901, 10.371, 20.383], [1.525, 3.752, 20.385], [2.001, 8.848, 22.338], [6.833, 2.368, 20.29], [5.456, 9.312, 17.964], [0.647, 7.122, 22.098], [1.744, 7.012, 20.4], [2.246, 3.473, 16.616], [6.063, 7.447, 18.499], [2.308, 5.286, 18.539], [1.913, 5.227, 22.408], [3.962, 2.183, 16.899], [3.499, 8.888, 14.858], [9.979, 1.966, 18.897], [8.689, 1.718, 17.045], [4.782, 1.671, 18.718], [8.74, 5.44, 20.639], [7.752, 7.417, 17.429], [0.948, 3.648, 18.385], [4.822, 6.91, 16.999], [0.981, 7.014, 18.306], [3.044, 5.373, 20.699], [0.532, 3.584, 22.079], [2.267, 7.123, 16.734], [8.403, 8.739, 21.045], [9.916, 1.619, 22.366], [3.701, 8.756, 16.964], [10.171, 5.314, 18.892], [7.559, 3.286, 16.706], [7.4, 10.533, 21.042], [3.465, 5.424, 16.701], [9.937, 5.41, 22.419], [0.26, 1.035, 16.742], [5.417, 8.588, 20.261], [7.464, 7.204, 20.039], [2.901, 8.423, 18.81], [3.962, 6.963, 21.76], [4.328, 0.22, 20.946], [4.615, 0.308, 15.999], [7.717, 0.729, 18.525], [6.874, 7.068, 13.83], [10.141, 6.588, 16.688], [0.455, 4.16, 13.929], [0.708, 10.469, 21.972], [10.06, 3.658, 16.844], [8.403, 10.304, 16.19], [4.289, 4.019, 13.71], [2.691, 3.166, 12.807], [10.436, 8.413, 13.35], [9.324, 1.875, 14.815], [3.514, 7.252, 13.876], [0.648, 2.818, 15.315], [6.543, 3.977, 15.339], [7.52, 4.927, 18.799], [9.121, 3.188, 13.265], [4.682, 0.36, 13.328], [9.851, 3.056, 10.341], [2.89, 1.23, 13.144]]}, "run_times": ["melt and quench of 2 cells with the learned potential PET-MAD, 64 runs (158 atoms): 2,094 to 6,253 s each on 4 vCPUs (AMD EPYC, Intel Xeon).", "r²SCAN relaxation, 127 runs (158 atoms): 86 to 1,004 s each on 16 vCPUs (AMD EPYC, Intel Xeon).", "HSE06 single point, 4 runs (158 atoms): 359 to 595 s each on 16 vCPUs (AMD EPYC, Intel Xeon)."]}